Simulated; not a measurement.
{"formula": "YCoRu", "space_group": "Imma", "property": "plasma frequency and Fermi velocity", "method": {"name": "r²SCAN", "program": "The DFT code and BoltzTraP2 26.3.1", "known_error": "In our tests on 28 metals, its plasma frequencies missed the measured ones by 13% in the median and were mostly too high, most of all in the magnets Fe and FeSn, at 1.7 and 2.6 times the measured."}, "notes": ["BoltzTraP2 interpolated the bands from 544 irreducible k-points. The sums over the Fermi surface are at 300 K, without spin–orbit coupling. The plasma frequency is Drude's, unscreened. All electrons are taken to have one mean free path λ, which isn't calculated. Correlations that make electrons heavier are left out.", "These are the figures of the magnetic order that is given, and can change much with that order.", "The remaining notes are on the crystal's structure and ground state.", "r²SCAN puts the magnetic metals Cr, Fe and Co too low in energy beside many of their compounds, so one that has been made can seem unstable, most of all where that element is among its competing phases.", "r²SCAN can give a metal moments that are too large, or that the real one lacks, and can choose the wrong order."], "structure": {"cell": {"a": 5.237, "b": 5.36, "c": 7.167}, "sites": [["Y", "4e", 0, 0.25, 0.6209], ["Co", "4a", 0, 0, 0], ["Ru", "4c", 0.25, 0.25, 0.25]], "relaxed_in": "r²SCAN", "starting_structure": "a calculated one from the Alexandria database"}, "values": {"plasma_frequency_eV": 3.73, "rms_fermi_velocity_1e5_m_per_s": 4.0, "resistivity_times_mean_free_path_1e-16_ohm_m2": 15.2, "lowest_plasma_frequency_eV": 3.08, "highest_plasma_frequency_eV": 4.18, "resistivity_times_mean_free_path_along_best_axis_1e-16_ohm_m2": 12.4, "resistivity_times_mean_free_path_along_worst_axis_1e-16_ohm_m2": 21.8}, "ground_state": {"method": "r²SCAN", "program": "dft", "energy_above_hull_meV_per_atom": 7, "magnetic_order": "antiferromagnetic"}, "notes_on_the_results": {"notes": ["The plasma frequency is 4.18 eV along a, 3.85 along c and 3.08 along b, with a root mean square of 3.73. On their own k-mesh, these sums have 0.56 states per eV and atom at the Fermi level.", "The resistivity times λ is 12.4 × 10⁻¹⁶ Ω m² along a, 14.2 along c and 21.8 along b, with a harmonic mean of 15.2."]}, "run_times": {"this_property": ["r²SCAN single point with band energies, 3 runs (6 atoms, 10×10×10 k-mesh, spin-polarised): from 16 s (bands at 205 k-points) to 27 s (bands at 544 k-points) on 16 vCPUs (AMD EPYC), summing to 67 s.", "BoltzTraP2, band interpolation and Boltzmann transport, 2 runs (6 atoms, 16 bands): 9 s (205 irreducible k-points) and 9 s (544 irreducible k-points) on 4 vCPUs (AMD EPYC).", "Together these used 19 vCPU-minutes."]}}